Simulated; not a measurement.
{"formula": "Y3Au2Zn2Si4", "space_group": "Immm", "property": "optical response and colour of a metal", "method": {"name": "r²SCAN", "program": "dft", "known_error": "In our tests on 21 metals, its reflectance near 633 nm missed the measured one by 4 percentage points in the median, but by 19 to 28 in copper, TiN and AuAl₂, and in an earlier test by 38 in VN."}, "notes": ["The spectrum is that of independent particles, without local fields or spin–orbit coupling. The free electrons' damping isn't calculated, but taken as 0.1 eV. The transitions between bands are smeared by 0.1 eV, and their lifetimes, which would smooth peaks and dips, are left out.", "A reflectance is a flat surface's at normal incidence, and the colour is that of its mirror reflection in daylight. They and ε are means over polarisations. The film is free-standing and has that mean ε, and the sunlight is AM1.5G. The sphere is far smaller than the wavelength, and a value for a range is a mean over photon energy.", "The lowest plasmon is taken as the first energy at which ε₁ rises through zero with an ε₂ under 2, or under 5 if that zero is sharp. The strongest peak of energy loss can lie far higher. Over 8 eV ε₁ often grazes zero, so the plasmon can be many eV wide, and another zero could have counted. Its energy hasn't been tested against measurement."], "values": {"unscreened_plasma_energy_of_free_electrons_eV": 4.02, "least_unscreened_plasma_energy_over_polarisations_eV": 3.77, "polarisation_of_plasmon_and_onset": "along a", "lowest_plasmon_eV": 15.28, "interband_onset_eV": null, "reflectance_percent": {"450 nm": 46, "550 nm": 47, "633 nm": 49, "650 nm": 49}, "permittivity_at_633_nm": {"ε1": 3.7, "ε2": 17}, "interband_ε2": {"0.5 eV": 39, "0.75 eV": 30, "1 eV": 22, "1.25 eV": 18, "1.5 eV": 17, "2 eV": 17, "3 eV": 15, "5 eV": 10}, "colour_CIELAB": {"L*": 74, "a*": 1, "b*": 1, "C*": 1}, "sunlight_absorbed_by_an_opaque_piece_percent": 48, "daylight_through_a_10_nm_film_percent": 27, "width_of_hyperbolic_range_eV": 0.0, "absorption_of_a_small_sphere_in_water_um2_per_um3": {"400 to 700 nm": 14, "700 to 1350 nm": 6.9}, "mean_interband_ε2_from_800_to_2500_nm": 24}, "structure": {"cell": {"a": 4.136, "b": 4.142, "c": 24.41}, "sites": [["Y", "2a", 0, 0, 0], ["Y", "4j", 0.5, 0, 0.3557], ["Au", "4i", 0, 0, 0.2516], ["Zn", "4j", 0.5, 0, 0.0939], ["Si", "4i", 0, 0, 0.4523], ["Si", "4j", 0.5, 0, 0.1889]], "relaxed_in": "r²SCAN", "starting_structure": "a calculated one from the Open Quantum Materials Database"}, "ground_state": {"method": "r²SCAN", "program": "dft", "energy_above_hull_meV_per_atom": 70, "magnetic_order": "none"}, "notes_on_the_results": {"notes": ["The free electrons' plasma energy is 4.02 eV (4.3 along a, 4.0 along b and 3.8 along c). The plasmon is given for light polarised along a, where the crystal conducts best. That polarisation's ε₁ first rises through zero at 1.07 eV, but with an ε₂ of 12 that is too damped to count as a plasmon. The lowest zero that is sharp, or has little loss, is the plasmon at 15.28 eV.", "For light polarised along a, the ε₂ of the transitions between bands is already over 1 at 0.3 eV, the lowest energy that is looked at, so no onset is given. A clear window, in which it stays under 1 just above the plasmon, is looked for only where the plasmon lies under 5 eV.", "At 633 nm, depending on the polarisation, it reflects 50% along a, 50% along b and 45% along c, a contrast of 5 points.", "The absorption of a small sphere of it in water has no strong, clear peak between 0.5 and 5 eV, but rises to 53 μm² per μm³ by 5 eV. The sphere's plasmon needs ε₁ near −3.5 and a small ε₂.", "From 3.23 eV to 3.90 eV, ε₁ is negative for one polarisation and positive for another, and that is the widest of several such stretches. But to count as hyperbolic it has to be larger in size than ε₂ in both, and no such range is 0.05 eV wide. Within that stretch it comes nearest at 3.52 eV, where ε is 1.4 + 12i along a, 0.19 + 14i along b and −1.5 + 14i along c."]}, "run_times": {"this_property": ["r²SCAN single point with independent-particle optics (11 atoms, 288 k-points, 133 bands, k·p interpolation between the k-points): 3.8 min on 4 vCPUs (Intel Xeon)."]}}